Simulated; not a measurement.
{"formula": "Sc4RuIr2", "space_group": "R-3m", "property": "electric field gradients and quadrupole couplings", "method": {"name": "r²SCAN", "program": "dft", "known_error": "These runs use's own PAW data, which differ from the ground state's."}, "notes": ["The gradients are for atoms at rest. Vzz is the tensor's principal value of largest size. A coupling is the size of eQVzz/h, for the isotope's tabulated quadrupole moment Q (Stone, IAEA, INDC(NDS)-0833, 2021). A site's number counts its element's sites in the structure's order.", "Spin–orbit coupling is left out, which can move the gradients at and beside Ir. In our tests it moved some heavy elements' by next to nothing, and Bi's in Bi₂Se₃ by over half."], "caution": "Some of these results are doubtful; see the notes after them.", "values": {"sites": {"Sc1": {"Vzz_1e21_V_per_m2": -2.3, "asymmetry": 0.0, "isotope": "45Sc", "quadrupole_coupling_size_MHz": 12.2, "highest_NQR_line_MHz": 2.62}, "Sc2": {"Vzz_1e21_V_per_m2": 2.03, "asymmetry": 0.0, "isotope": "45Sc", "quadrupole_coupling_size_MHz": 10.8, "highest_NQR_line_MHz": 2.31}, "Ru": {"Vzz_1e21_V_per_m2": 1.01, "asymmetry": 0.0, "isotope": "101Ru", "quadrupole_coupling_size_MHz": 11.2, "highest_NQR_line_MHz": 3.37}, "Ir": {"Vzz_1e21_V_per_m2": -0.72, "asymmetry": 0.0, "Vzz_axis": "along c (towards a neighbouring Sc)", "isotope": "191Ir", "quadrupole_coupling_size_MHz": 14.2, "highest_NQR_line_MHz": 7.12}}}, "structure": {"cell": {"a": 4.527, "c": 21.929}, "sites": [["Sc", "6c", 0, 0, 0.1259], ["Sc", "6c", 0, 0, 0.3768], ["Ru", "3a", 0, 0, 0], ["Ir", "6c", 0, 0, 0.251]], "relaxed_in": "r²SCAN", "starting_structure": "a calculated one from the Alexandria database"}, "ground_state": {"method": "r²SCAN", "program": "dft", "energy_above_hull_meV_per_atom": 40, "magnetic_order": "none"}, "notes_on_the_results": {"notes": ["By Löwdin's projections in the DFT code, Ir's d orbitals hold 8.22 electrons, and dxy + dx²−y² − (dxz + dyz)/2 − dz² is 0.00, with z along the axis of Vzz. These counts move charge from anions to cations, so they compare only between sites with like neighbours, and to about 0.03 electron. A positive imbalance makes Vzz more positive, but uneven p orbitals, which aren't counted, often outweigh it.", "The gradient at Ir is less sure than the known error says.", "At Sc1, Sc2 and Ru, a coarser mesh of k-points may change the gradient by up to a quarter, or by 0.04 × 10²¹ V/m² where it is small."]}, "run_times": {"this_property": ["r²SCAN single point with electric field gradients (7 atoms, 2,916 k-points): 68 s on 4 vCPUs (Intel Xeon).", "r²SCAN single point with electric field gradients on a coarser k-mesh as a check (7 atoms, 1,372 k-points): 1.7 min on 4 vCPUs (Intel Xeon).", "r²SCAN single point (7 atoms, 864 k-points): 20 s on 4 vCPUs (AMD EPYC).", "Together these used 13 vCPU-minutes."]}}